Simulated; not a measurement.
{"formula": "MgPd2", "space_group": "Pnma", "property": "orbital make-up of the electronic states", "method": {"name": "r²SCAN, with Löwdin's projections of the states", "program": "our DFT code", "known_error": "In our tests on 61 crystals, our DFT code and VASP agreed within 0.05 eV on a centre and 1 point on a share nine times in ten, but another choice of orbitals often changes a share by 10 to 60% of itself, and typically moves a centre by 0.1 eV, or by 0.3 for an early metal's d and 0.7 for a metal's p."}, "notes": ["Our DFT code projects the states on free atoms' orbitals, made orthogonal by Löwdin's method, and our own script averages over energy, so counts and shares are approximate.", "A shell's centre is the mean energy of the middle 80% of its filled states, over all its element's atoms, and its marks are the means around their 10% and 90% points. Its count includes its share of the bonds, so a formally empty shell has one too.", "Energies are from the Fermi level, and states are counted down to −12 eV. A shell may have gaps between its marks, so its centre is a mean and needn't be a level. Weight in a distant band can pull a mark far out, and the centre too.", "Densities of states are of both spins, and are converged to about 5%, except beside narrow peaks and in dips. Those at the Fermi level are averaged over about 0.1 eV, so beside a steep edge they take in its tail."], "caution": "Some of these results are doubtful; see the notes after them.", "structure": {"cell": {"a": 5.47, "b": 4.145, "c": 8.09}, "sites": [["Mg", "4c", 0.1663, 0.25, 0.0978], ["Pd", "4c", 0.0695, 0.25, 0.7642], ["Pd", "4c", 0.157, 0.25, 0.4272]], "relaxed_in": "r²SCAN", "starting_structure": "a calculated one from the Materials Project"}, "values": {"filled_shells": {"Pd 4d": {"electrons_per_atom": 9.6, "centre_eV": -2.61, "lower_mark_eV": -4.2, "upper_mark_eV": -1.0}}, "states_at_the_fermi_level_per_eV_per_atom": 0.2, "mean_states_per_eV_per_atom_in_ranges_from_the_fermi_level": {"−1.5 to 0 eV": 1.04, "−0.3 to 0 eV": 0.23, "0 to 0.3 eV": 0.22, "0 to 1.5 eV": 0.29}, "shares_at_the_fermi_level_percent": {"Pd 4d": 47, "the rest": 53}, "states_at_the_fermi_level_per_eV_per_atom_of_its_element": {"Pd 4d": 0.14}}, "ground_state": {"method": "r²SCAN", "program": "our DFT code", "energy_above_hull_meV_per_atom": 0, "magnetic_order": "none"}, "notes_on_the_results": {"notes": ["Within 1.5 eV of the Fermi level the density of states, per eV and atom and averaged over about 0.1 eV, is highest (2.19) at −1.10 eV. Within 1.5 eV of the Fermi level it is lowest (0.20) at the Fermi level.", "The rest of the states lies in shells that aren't named, such as most elements' outer s, or in no orbital, as between the atoms. At the Fermi level it is so large that the named shells are a poor description. Most metals' empty p shells aren't projected on, so their neighbours' counts and shares take in part of that weight."]}, "run_times": {"this_property": ["Our DFT code, r²SCAN single point with density of states (12 atoms, 315 k-points, 1,536-point k-mesh for the density of states): 21 s on 16 vCPUs (AMD EPYC)."]}}